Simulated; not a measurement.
{"formula": "CdGe2O5", "space_group": "P-1", "property": "lattice thermal conductivity", "of": {"temperature_K": 300}, "method": {"name": "the phonons' Boltzmann equation with three-phonon, four-phonon and isotope scattering, and wave-like tunnelling between branches, on forces from r²SCAN", "program": "The DFT code, phono3py 4.13 and FourPhonon 1.3, with our own scripts for the force constants", "known_error": "In our test of r²SCAN near 300 K on 44 crystals that are bonded in three dimensions, it lay typically 13% above single crystals' measured values and 50% above polycrystals', and one in ten was off by a factor of 2."}, "notes": ["The crystal is taken as perfectly ordered, and any mixing of its elements on one kind of site, as in a solid solution, would usually lower the conductivity, and greatly if their masses differ widely.", "The conductivity is a mean over directions, for the perfect lattice as it is at 0 K, whether or not that survives to this temperature.", "The force constants were fitted to the forces in 142 randomly displaced supercells, with Born charges found by perturbation theory with r²SCAN.", "The strongest bonds set the cubic forces' share, which says little of a loosely held atom.", "The carriers' medians are weighted by the heat that each mode carries, and that of the free path needn't be the product of the other two. These medians follow whichever modes still carry the heat, so more scattering can raise them.", "Branches are counted from the lowest at each wavevector.", "The phonons' mesh has 441 wavevectors, and a listed mode's share of the heat is that of all its equivalent wavevectors together. The modes nearest Γ also stand for the longer waves that the mesh misses, so their shares, and those of the lowest frequencies, depend on the mesh.", "Tunnelling between branches is in the conductivity, and is left out of the shares of the heat and of the medians.", "Wavevectors q are in the reciprocal axes of the conventional cell.", "The remaining notes are on the crystal's structure and ground state.", "The gap of an oxide of Zn, Cd, In or tetravalent Sn in r²SCAN is often half the real one."], "structure": {"cell": {"a": 5.347, "b": 5.537, "c": 6.925, "alpha": 105.39, "beta": 102.05, "gamma": 106.88}, "sites": [["Cd", "2i", 0.3384, 0.6894, 0.2326], ["Ge", "1a", 0, 0, 0], ["Ge", "1b", 0, 0, 0.5], ["Ge", "2i", 0.3136, 0.6802, 0.749], ["O", "2i", 0.0645, 0.6765, 0.8799], ["O", "2i", 0.0848, 0.9441, 0.2513], ["O", "2i", 0.2767, 0.3546, 0.6006], ["O", "2i", 0.2907, 0.8734, 0.5878], ["O", "2i", 0.3767, 0.2199, 0.0503]], "relaxed_in": "r²SCAN", "starting_structure": "a calculated one from the Materials Project"}, "values": {"conductivity_W_per_m_K": 3.9, "conductivity_by_axis_W_per_m_K": {"a": 3.8, "b": 3.5, "c": 3.9}, "principal_conductivities_W_per_m_K": [3.2, 3.7, 4.7], "isotopically_pure_conductivity_W_per_m_K": 3.9, "conductivity_in_100_nm_grains_W_per_m_K": 3.0, "conductivity_by_axis_within_one_100_nm_grain_W_per_m_K": {"a": 3.1, "b": 2.8, "c": 2.9}, "frequency_below_which_heat_is_carried_in_100_nm_grains_cm-1": {"50%": 91, "90%": 323}, "percent_of_heat_by_the_lowest_three_branches_in_100_nm_grains": 49, "lattice_thermal_diffusivity_mm2_per_s": 1.4, "isochoric_heat_capacity_MJ_per_m3_K": 2.72, "heat_carriers": {"median_free_path_nm": 14, "median_speed_km_per_s": 2.7, "median_lifetime_ps": 5.2, "percent_of_heat_capacity_that_carries_half_the_heat": 0.96}, "frequency_below_which_heat_is_carried_cm-1": {"50%": 62, "90%": 284}, "percent_of_heat_by_frequency_cm-1": {"0 to 50": 40, "50 to 100": 24, "100 to 150": 11, "150 to 200": 7, "200 to 250": 5, "250 to 300": 4, "300 to 350": 3, "350 to 400": 2, "over 400": 5}, "percent_of_heat_by_branch": {"1": 22, "2": 23, "3": 15, "4": 3, "5": 3, "6": 3, "7 to 48": 31}, "modes_that_carry_the_most_heat": [{"branch": 3, "at": "q = (0, 0, 1/7)", "equivalent_wavevectors": 2, "frequency_cm-1": 49, "speed_km_per_s": 5.9, "lifetime_ps": 27, "percent_of_heat": 4.8}, {"branch": 2, "at": "q = (0, 0, 1/7)", "equivalent_wavevectors": 2, "frequency_cm-1": 27, "speed_km_per_s": 3.8, "lifetime_ps": 50, "percent_of_heat": 3.6}, {"branch": 1, "at": "q = (0, 0, 1/7)", "equivalent_wavevectors": 2, "frequency_cm-1": 24, "speed_km_per_s": 3.3, "lifetime_ps": 48, "percent_of_heat": 2.7}, {"branch": 2, "at": "q = (1/9, 0, −1/7)", "equivalent_wavevectors": 2, "frequency_cm-1": 33, "speed_km_per_s": 3.9, "lifetime_ps": 29, "percent_of_heat": 2.3}, {"branch": 3, "at": "q = (0, 1/7, 0)", "equivalent_wavevectors": 2, "frequency_cm-1": 61, "speed_km_per_s": 5.8, "lifetime_ps": 9.2, "percent_of_heat": 1.8}, {"branch": 2, "at": "q = (1/9, 0, 0)", "equivalent_wavevectors": 2, "frequency_cm-1": 28, "speed_km_per_s": 3.5, "lifetime_ps": 26, "percent_of_heat": 1.6}, {"branch": 3, "at": "q = (0, 1/7, −1/7)", "equivalent_wavevectors": 2, "frequency_cm-1": 57, "speed_km_per_s": 4.9, "lifetime_ps": 11, "percent_of_heat": 1.6}, {"branch": 1, "at": "q = (0, 1/7, 0)", "equivalent_wavevectors": 2, "frequency_cm-1": 27, "speed_km_per_s": 2.7, "lifetime_ps": 33, "percent_of_heat": 1.4}], "heat_capacity_weighted_anharmonic_linewidth_percent_of_frequency": 2.4, "cubic_forces_at_classical_thermal_displacements_percent_of_harmonic": 14, "four_phonon_percent_of_heat_carrying_phonons_scattering": 13, "tunnelling_percent_of_conductivity": 13}, "ground_state": {"method": "r²SCAN", "program": "dft", "energy_above_hull_meV_per_atom": 7, "magnetic_order": "none"}, "notes_on_the_results": {"notes": ["The direction of the lowest principal value lies 45° from c.", "The conductivity would be 18% higher without four-phonon scattering, and unchanged in the relaxation-time approximation.", "Our own correction for the longest sound waves, which phono3py's mesh samples poorly, gives 13% of the conductivity.", "The grains' walls are taken to scatter every phonon. The conductivity in grains includes 0.49 W/(m K) of tunnelling, which was calculated again with the walls' scattering added to the modes' widths. The values by axis within one grain include tunnelling.", "Tunnelling isn't calculated again for the mean values without four-phonon scattering and with one isotope of each element, but is held at 0.48 W/(m K).", "By the fitted force constants, the lowest optical mode at Γ is 69 cm⁻¹, moving the atoms mostly along c, with 93% of its kinetic energy on Cd; and the lowest mode of the waves that double the cell, at q = (1/2, 0, 0), is 53 cm⁻¹, moving the atoms mostly along c, with 72% of its kinetic energy on Cd and 19% on Ge. A mode can be low because its atoms are heavy, so these shares needn't show which atom is held most loosely.", "A separate calculation of its harmonic spectrum, by frozen waves, found no imaginary mode at its own wavevectors."]}, "run_times": {"this_property": ["Drawing of randomly displaced supercells: 3 s on 4 vCPUs (Intel Xeon).", "r²SCAN single point, 146 runs: from 9 s (48 atoms, 2×2×2 k-mesh) to 2.3 min (64 atoms, 2×2×2 k-mesh) on 4 vCPUs, summing to 79 min.", "r²SCAN DFPT permittivity and Born charges with their ground state (16 atoms, 100 k-points, further k-points of its own for the field's response): 51 s on 16 vCPUs (AMD EPYC).", "phono3py and FourPhonon, phonon Boltzmann transport with three-phonon scattering and randomly sampled four-phonon processes, after a fit of force constants to given forces (16 atoms, 441 three-phonon q-points): 11 min on 16 vCPUs (Intel Xeon).", "Together these used 8.5 vCPU-hours."]}}